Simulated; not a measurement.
{"formula": "Ba2SnBr", "space_group": "C2/m", "property": "Bader charges", "method": {"name": "r²SCAN+rVV10, with Bader's analysis of the density", "program": "our DFT code", "known_error": "In our tests on over 100 crystals, our DFT code's and VASP's mean charges of an element differed by 0.01 e in the median, and by about 0.3 e at most, in perchlorates, where our DFT code's match a calculation with all the electrons."}, "notes": ["A Bader charge is not an oxidation state: in a salt it's usually smaller, and in an alloy it also counts how the atoms share the space.", "Our own script averages the atoms' charges, and gives any maximum of the density on a bond between two like atoms of a non-metal or metalloid to those atoms.", "Electrons between the atoms, as in an electride, count as an atom's unless the density has a maximum there.", "The values leave out spin–orbit coupling."], "caution": "The crystal's structure or ground state is in some doubt; see the notes after the results.", "structure": {"cell": {"a": 13.92, "b": 6.918, "c": 6.953, "beta": 109.44}, "sites": [["Ba", "4i", 0.1324, 0, 0.4528], ["Ba", "4i", 0.3673, 0, 0.0912], ["Sn", "4i", 0.0962, 0, 0.9421], ["Br", "4i", 0.3808, 0, 0.5898]], "relaxed_in": "r²SCAN+rVV10", "starting_structure": "a calculated one from the Alexandria database"}, "values": {"mean_charges_e": {"Ba": 1.26, "Sn": -1.62, "Br": -0.89}, "mean_basin_volumes_Å3": {"Ba": 31.8, "Sn": 54.4, "Br": 39.9}}, "ground_state": {"method": "r²SCAN+rVV10", "program": "our DFT code", "energy_above_hull_meV_per_atom": 70, "magnetic_order": "none"}, "notes_on_the_results": {"notes": ["The remaining notes are on the crystal's structure and ground state.", "The ground state's bands, in r²SCAN+rVV10, touch or overlap only slightly, and that functional can close a real gap."]}, "run_times": {"this_property": ["Our DFT code, r²SCAN+rVV10 single point with Bader charges (8 atoms, 294 k-points): 8 s on 16 vCPUs (AMD EPYC)."]}}